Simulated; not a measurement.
{"formula": "ZrNbC2", "space_group": "R-3m", "property": "electric field gradients and quadrupole couplings", "method": {"name": "r²SCAN", "program": "dft", "known_error": "In our tests on 74 crystals, 83 quadrupole couplings of various elements lay typically 10% from the measured ones, and within 25% four times in five, though small ones can be far off."}, "notes": ["The gradients are for atoms at rest. Vzz is the tensor's principal value of largest size. A coupling is the size of eQVzz/h, for the isotope's tabulated quadrupole moment Q (Stone, IAEA, INDC(NDS)-0833, 2021)."], "caution": "Some of these results are doubtful; see the notes after them.", "values": {"sites": {"Zr": {"Vzz_1e21_V_per_m2": 1.14, "asymmetry": 0.0, "isotope": "91Zr", "quadrupole_coupling_size_MHz": 4.85, "highest_NQR_line_MHz": 1.45}, "Nb": {"Vzz_1e21_V_per_m2": -2.36, "asymmetry": 0.0, "Vzz_axis": "along c", "isotope": "93Nb", "quadrupole_coupling_size_MHz": 18.3, "highest_NQR_line_MHz": 3.05}, "C": {"Vzz_1e21_V_per_m2": -0.11, "asymmetry": 0.0}}}, "structure": {"cell": {"a": 3.24, "c": 15.938}, "sites": [["Zr", "3a", 0, 0, 0], ["Nb", "3b", 0, 0, 0.5], ["C", "6c", 0, 0, 0.2461]], "relaxed_in": "r²SCAN", "starting_structure": "a calculated one from the Materials Project"}, "ground_state": {"method": "r²SCAN", "program": "dft", "energy_above_hull_meV_per_atom": 0, "magnetic_order": "none"}, "notes_on_the_results": {"notes": ["By Löwdin's projections, Nb's d orbitals hold 3.84 electrons, and dxy + dx²−y² − (dxz + dyz)/2 − dz² is −0.05, with z along the axis of Vzz. These counts move charge from anions to cations, so they compare only between sites with like neighbours, and to about 0.03 electron. A positive imbalance makes Vzz more positive, but uneven p orbitals, which aren't counted, often outweigh it.", "At Zr and C, a coarser mesh of k-points may change the gradient by up to a quarter, or by 0.04 × 10²¹ V/m² where it is small."]}, "run_times": {"this_property": ["r²SCAN single point with electric field gradients (4 atoms, 19,652 k-points): 9 s on 16 vCPUs (AMD EPYC).", "r²SCAN single point with electric field gradients (4 atoms, 8,788 k-points): 15 s on 4 vCPUs (AMD EPYC).", "r²SCAN single point (4 atoms, 4,000 k-points): 14 s on 4 vCPUs (AMD EPYC).", "Together these used 4.3 vCPU-minutes."]}}